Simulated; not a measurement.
{"formula": "YRh2Al9", "space_group": "I4_1/amd", "property": "relaxed structure and formation energy", "method": {"name": "r²SCAN", "program": "dft", "known_error": "On alloys and other crystals with few anions or none in our tests, it missed measured formation enthalpies by 0.05 eV per atom and volumes by 1.5% on average. Its competing phases and elements may have used any of our builds. Put on one zero, their energies agreed within 0.13 meV per atom in nine of ten, but about one magnetic run in fifty ended in another state."}, "notes": ["A learned potential took the relaxation's first steps, and DFT finished it. No distortion of lower symmetry was looked for, except any that an order of spins or orbitals brings, so the crystal may be unstable against one.", "The hull is built from a list of measured and predicted phases of these elements, in the same method. Most of those were relaxed by a learned potential and then loosely by DFT, which in a few left the potential's cell as it was.", "In our tests the cohesive energies of 22 transition metals missed by 0.4 eV per atom on average, and a compound carries its elements' errors in proportion.", "The states at the Fermi level are averaged over about 0.1 eV.", "A label such as Al1 counts that element's sites, in the structure's order.", "The formation energy is relative to hcp Y (ferromagnetic in r²SCAN, unlike the real metal; the moments lower that metal by about 40 meV per Y atom), fcc Rh and fcc Al.", "Our list of phases has no other structure of this formula, so none was compared."], "structure": {"origin_choice": 2, "cell": {"a": 10.69, "c": 6.837}, "sites": [["Y", "4a", 0, 0.75, 0.125], ["Rh", "8d", 0, 0, 0.5], ["Al", "4b", 0, 0.25, 0.375], ["Al", "32i", 0.1218, 0.0503, 0.1842]], "relaxed_in": "r²SCAN", "before_relaxation": {"source": "a calculated one from the Alexandria database", "space_group": "I4_1/amd", "origin_choice": 2, "cell": {"a": 10.777, "c": 6.864}, "sites": [["Y", "4a", 0, 0.75, 0.125], ["Rh", "8d", 0, 0, 0.5], ["Al", "4b", 0, 0.25, 0.375], ["Al", "32i", 0.121, 0.0514, 0.1823]]}}, "values": {"formation_energy_eV_per_atom": -0.591, "energy_above_hull_meV_per_atom": 64, "cohesive_energy_eV_per_atom": 4.53, "band_gap_eV": 0.0, "states_at_fermi_level_per_eV_per_atom": 0.33, "unenhanced_sommerfeld_coefficient_mJ_per_K2_per_mol_of_atoms": 0.77, "density_g_per_cm3": 4.57, "volume_Å3_per_atom": 16.28, "magnetic_order": "none", "dimensions_of_bonding": 3, "is_polar": false, "nearest_neighbours_Å": {"Rh–Al": 2.58, "Y–Al": 3.27}, "neighbours": {"Y": "18 Al (8 at 3.27, 2 at 3.42 and 8 at 3.49 Å)", "Rh": "10 Al (8 at 2.58 and 2 at 2.81 Å)", "Al1": "4 Rh at 2.81 Å, 8 Al at 2.82 Å and 2 Y at 3.42 Å", "Al2": "2 Rh at 2.58 Å, 8 Al at 2.60 to 2.89 Å and 2 Y at 3.27 and 3.49 Å"}, "shortest_distances_of_other_pairs_Å": {"Y–Rh": 3.7}, "lowest_mixture_of_other_formulas": [{"formula": "YRh2Al10", "space_group": "Cmcm", "share_of_atoms": 0.828, "formation_energy_eV_per_atom": -0.609, "structure_is_from": "Alexandria"}, {"formula": "Y2Rh3Al9", "space_group": "Cmcm", "share_of_atoms": 0.137, "formation_energy_eV_per_atom": -0.894, "structure_is_from": "the Materials Project"}, {"formula": "Rh2Al5", "space_group": "P6_3/mmc", "share_of_atoms": 0.034, "formation_energy_eV_per_atom": -0.797, "structure_is_from": "the Materials Project"}], "energy_above_that_mixture_meV_per_atom": 64}, "notes_on_the_results": {"notes": ["No moments survive from a start with parallel spins."]}, "run_times": {"relaxation_and_ground_state": ["The learned potential PET-MAD, first guess at the structure, which DFT may not use (24 atoms): 13 s on 4 vCPUs (AMD EPYC).", "r²SCAN single point, 2 runs (24 atoms): 16 s (96 k-points, light settings) and 17 s (32 k-points, spin-polarised) on 4 vCPUs (Intel Xeon).", "r²SCAN single point, 2 runs (24 atoms): 5 s (96 k-points, spin-polarised, light settings) and 7 s (256 k-points) on 16 vCPUs (AMD EPYC).", "r²SCAN relaxation (24 atoms, 96 k-points, 5 steps): 9 s on 16 vCPUs (AMD EPYC).", "r²SCAN single point with band energies (24 atoms, 108 k-points, bands at 81 k-points): 14 s on 16 vCPUs (Intel Xeon).", "Together these used 12 vCPU-minutes."]}}